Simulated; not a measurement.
{"material": "amorphous Ga₀.₉In₀.₁O₁.₅ on 4H-SiC", "family": "amorphous insulators on GaN and silicon carbide", "design": {"channel": "4H-SiC", "host": "Ga", "guest": "In", "share": 0.1, "nitrogen": 0}, "what": "one cell of amorphous Ga₀.₉In₀.₁O₁.₅", "formula": "Ga45In5O75", "method": "Quenched from the melt with the learned potential PET-MAD, which also gave the vibrations, and relaxed with its cell in r²SCAN (our DFT code). The gap with vibrations is from one snapshot, so its difference from the gap at rest is noisy. A gap is at Γ. It passes over one filled level for every 20 anions, and up to as many empty ones that are spread over fewer than ten atoms. The optical permittivity is from r²SCAN in VASP.", "check_against_measurements": {"summary": "Barriers for holes were compared with 18 photoemission values from three groups, mostly of simple oxides on GaN. A change of insulator within one group's values was 0.63 eV off, against 1.03 eV for predicting no change, but among the metal oxides alone it was hardly better than predicting no change. Barriers for electrons failed the same check (1.6 eV off, no better than no change), and oxynitrides, the interface's own dipole and the other properties are unchecked.", "properties": {"barrier for holes": {"bar": "missed, with an error in a change of 0.63 eV, where 0.5 was allowed and predicting no change gives 1.03", "least_change_taken_as_resolved": "0.65 eV"}}, "failed": {"barrier for electrons": "an error in a change of 1.63 eV, against a bar of 0.50 and 1.60 for predicting no change"}}, "known_limit": "Against 12 measured cases on GaN and SiC, ten of this method's conduction edges were within about 0.8 eV, as often high as low. MgO's was about 3 eV too low, and that of an oxide of Al and Ti 1.5 eV too high. So a change in the barrier for electrons between insulators was no better than predicting none.", "caveats": ["By our own rule, a cell is partly crystallised if its cations' strongest Bragg peak is over half a perfect crystal's. Glassy ones have 0.15 to 0.4 of it, and some lie between.", "The hybrid's gaps of these glasses can miss those of real films by about 2 eV either way. Silica's is 9.9 eV against a measured 8.9 (Afanas'ev and Stesmans, 2000), and MgO's barriers on GaN are 2.3 eV for holes and 0.1 for electrons, against a measured 1.2 and 2.8 (Supardan and colleagues, 2019)."], "quench_ps": 15.0, "partly_crystallised": false, "density_g_cm3": 5.406, "optical_permittivity_zz": 3.647, "gap_ev": {"r2scan": 2.327, "hse06": 3.46, "dielectric_dependent_pbe0": 4.433, "dielectric_dependent_pbe0_with_vibrations": 4.198}, "cations": {"Ga": {"anions_around": 4.556, "median_bond_angstrom": 1.889}, "In": {"anions_around": 5.0, "median_bond_angstrom": 2.136}}, "largest_force_left_ev_angstrom": 0.052, "structure_from_learned_potential": {"lattice_angstrom": [[11.486, 0.0, 0.0], [0.0, 11.486, 0.0], [0.0, 0.0, 11.486]], "sites_fractional": [["Ga", 0.4555, 0.683, 0.1353], ["O", 0.3836, 0.3977, 0.5503], ["O", 0.5828, 0.9912, 0.9553], ["O", 0.656, 0.011, 0.4132], ["Ga", 0.0754, 0.9957, 0.0214], ["Ga", 0.6671, 0.5014, 0.0705], ["O", 0.0037, 0.9905, 0.1763], ["Ga", 0.7277, 0.4145, 0.5125], ["Ga", 0.805, 0.1365, 0.432], ["Ga", 0.2401, 0.977, 0.478], ["Ga", 0.4501, 0.8623, 0.3385], ["O", 0.9526, 0.4468, 0.5253], ["O", 0.6004, 0.1904, 0.7272], ["O", 0.9712, 0.5381, 0.2749], ["O", 0.9287, 0.0436, 0.9599], ["Ga", 0.7946, 0.8806, 0.719], ["Ga", 0.9377, 0.4097, 0.1639], ["O", 0.3254, 0.6036, 0.8778], ["Ga", 0.4072, 0.7382, 0.862], ["Ga", 0.8737, 0.8983, 0.2071], ["O", 0.5832, 0.7638, 0.3952], ["Ga", 0.4617, 0.3537, 0.4157], ["O", 0.9268, 0.2459, 0.1396], ["O", 0.1567, 0.3445, 0.4421], ["O", 0.498, 0.2113, 0.9208], ["O", 0.1547, 0.1596, 0.2578], ["O", 0.4179, 0.6562, 0.6062], ["In", 0.0402, 0.5612, 0.6441], ["O", 0.4499, 0.4337, 0.7696], ["O", 0.5512, 0.749, 0.7998], ["In", 0.219, 0.1972, 0.6717], ["O", 0.6003, 0.6249, 0.1667], ["O", 0.2083, 0.9253, 0.106], ["Ga", 0.9793, 0.1357, 0.2453], ["O", 0.7671, 0.5449, 0.4237], ["O", 0.5488, 0.421, 0.2847], ["O", 0.1648, 0.68, 0.1105], ["O", 0.9059, 0.7628, 0.1141], ["O", 0.3446, 0.354, 0.2927], ["Ga", 0.4145, 0.396, 0.1515], ["Ga", 0.2485, 0.9488, 0.8003], ["O", 0.7453, 0.0106, 0.7989], ["O", 0.8444, 0.8298, 0.3506], ["Ga", 0.6637, 0.0344, 0.2402], ["Ga", 0.9224, 0.5718, 0.4194], ["Ga", 0.8586, 0.6962, 0.9754], ["In", 0.5163, 0.8141, 0.6261], ["Ga", 0.7155, 0.858, 0.4373], ["Ga", 0.5004, 0.5174, 0.6345], ["Ga", 0.2389, 0.4486, 0.5331], ["O", 0.8675, 0.2318, 0.8048], ["O", 0.1712, 0.4654, 0.9372], ["O", 0.8211, 0.0713, 0.2856], ["O", 0.7913, 0.7656, 0.834], ["O", 0.3113, 0.312, 0.0533], ["O", 0.6148, 0.186, 0.1926], ["Ga", 0.008, 0.0344, 0.615], ["O", 0.2792, 0.2669, 0.8251], ["O", 0.1883, 0.5937, 0.5178], ["Ga", 0.472, 0.9502, 0.0632], ["Ga", 0.0095, 0.4987, 0.9149], ["O", 0.4284, 0.7939, 0.0179], ["O", 0.372, 0.5479, 0.111], ["O", 0.9987, 0.6776, 0.8991], ["O", 0.133, 0.6976, 0.7166], ["Ga", 0.0424, 0.7978, 0.8016], ["Ga", 0.6746, 0.3175, 0.2661], ["O", 0.5517, 0.3866, 0.0605], ["Ga", 0.8125, 0.3824, 0.7758], ["Ga", 0.0165, 0.658, 0.1749], ["O", 0.9572, 0.2012, 0.3934], ["O", 0.5733, 0.4701, 0.4949], ["O", 0.5301, 0.9357, 0.2159], ["O", 0.3301, 0.8211, 0.745], ["Ga", 0.0534, 0.8096, 0.449], ["O", 0.3064, 0.1159, 0.5312], ["Ga", 0.6076, 0.234, 0.0375], ["O", 0.7429, 0.1722, 0.9907], ["Ga", 0.9026, 0.2067, 0.9669], ["Ga", 0.559, 0.3244, 0.8134], ["O", 0.3854, 0.0839, 0.0977], ["In", 0.6114, 0.5912, 0.3484], ["In", 0.4957, 0.0812, 0.527], ["O", 0.723, 0.6058, 0.9635], ["O", 0.6536, 0.5511, 0.6915], ["Ga", 0.1451, 0.3072, 0.0309], ["O", 0.2095, 0.8214, 0.5107], ["Ga", 0.2165, 0.8072, 0.2155], ["Ga", 0.2605, 0.7106, 0.6136], ["O", 0.4276, 0.9102, 0.4885], ["Ga", 0.7556, 0.0113, 0.9678], ["O", 0.1104, 0.386, 0.1713], ["Ga", 0.2461, 0.584, 0.017], ["O", 0.837, 0.0805, 0.5825], ["O", 0.0816, 0.7662, 0.295], ["O", 0.0452, 0.1996, 0.6211], ["O", 0.1633, 0.1408, 0.009], ["Ga", 0.3314, 0.1727, 0.9608], ["O", 0.9674, 0.6898, 0.5162], ["O", 0.0044, 0.3332, 0.9512], ["Ga", 0.6762, 0.6494, 0.8108], ["O", 0.689, 0.3891, 0.8791], ["O", 0.7443, 0.9447, 0.1174], ["O", 0.1273, 0.8975, 0.8949], ["O", 0.286, 0.9532, 0.3185], ["Ga", 0.2557, 0.0544, 0.1915], ["O", 0.9257, 0.4954, 0.7771], ["O", 0.1813, 0.4286, 0.6869], ["O", 0.9465, 0.5384, 0.0586], ["Ga", 0.0129, 0.2994, 0.5017], ["O", 0.7043, 0.8285, 0.5964], ["O", 0.9546, 0.8948, 0.6991], ["Ga", 0.528, 0.0628, 0.8191], ["O", 0.7505, 0.2922, 0.4025], ["O", 0.3625, 0.0409, 0.8619], ["O", 0.1616, 0.0223, 0.6907], ["O", 0.3687, 0.7486, 0.2544], ["Ga", 0.2877, 0.433, 0.8119], ["O", 0.5326, 0.2162, 0.427], ["Ga", 0.1915, 0.3124, 0.2891], ["Ga", 0.7627, 0.1552, 0.7105], ["O", 0.0599, 0.9739, 0.4716], ["O", 0.5207, 0.9878, 0.679], ["O", 0.7653, 0.4168, 0.1694], ["O", 0.7637, 0.3254, 0.6346]]}, "structure_after_r2scan": {"lattice_angstrom": [[11.607, 0.022, -0.09], [0.022, 11.232, -0.015], [-0.09, -0.015, 11.573]], "sites_fractional": [["Ga", 0.4552, 0.6877, 0.1374], ["O", 0.3856, 0.4007, 0.5435], ["O", 0.584, 0.9909, 0.9574], ["O", 0.6635, 0.0128, 0.4101], ["Ga", 0.0759, 0.9926, 0.025], ["Ga", 0.6663, 0.5078, 0.0772], ["O", 0.0051, 0.9865, 0.1774], ["Ga", 0.7295, 0.4135, 0.5105], ["Ga", 0.8033, 0.1288, 0.4293], ["Ga", 0.2422, 0.9828, 0.4779], ["Ga", 0.4494, 0.8699, 0.3398], ["O", 0.9491, 0.4486, 0.5211], ["O", 0.5979, 0.1888, 0.7209], ["O", 0.9686, 0.5385, 0.2746], ["O", 0.9286, 0.038, 0.9619], ["Ga", 0.7965, 0.8784, 0.7186], ["Ga", 0.9361, 0.4103, 0.1634], ["O", 0.3281, 0.5997, 0.8796], ["Ga", 0.4091, 0.7379, 0.8614], ["Ga", 0.8721, 0.8974, 0.2076], ["O", 0.5798, 0.7657, 0.4021], ["Ga", 0.4606, 0.353, 0.4109], ["O", 0.9274, 0.2458, 0.1378], ["O", 0.1537, 0.3481, 0.4379], ["O", 0.501, 0.2125, 0.9176], ["O", 0.1541, 0.1619, 0.2586], ["O", 0.4167, 0.6563, 0.6052], ["In", 0.04, 0.5596, 0.6414], ["O", 0.4493, 0.4324, 0.7635], ["O", 0.5499, 0.7482, 0.7991], ["In", 0.2111, 0.2053, 0.678], ["O", 0.5996, 0.6308, 0.1708], ["O", 0.2097, 0.9242, 0.1093], ["Ga", 0.9803, 0.1347, 0.245], ["O", 0.7652, 0.5469, 0.422], ["O", 0.5471, 0.4193, 0.2813], ["O", 0.1651, 0.6777, 0.1127], ["O", 0.9095, 0.7627, 0.1133], ["O", 0.3426, 0.3605, 0.291], ["Ga", 0.4175, 0.3967, 0.1517], ["Ga", 0.2461, 0.9497, 0.8055], ["O", 0.7426, 0.0086, 0.7988], ["O", 0.8371, 0.8188, 0.3446], ["Ga", 0.6654, 0.0306, 0.2374], ["Ga", 0.9175, 0.5783, 0.4158], ["Ga", 0.8599, 0.693, 0.9765], ["In", 0.5209, 0.8108, 0.6202], ["Ga", 0.7171, 0.856, 0.4365], ["Ga", 0.5001, 0.5152, 0.6299], ["Ga", 0.2405, 0.4474, 0.5313], ["O", 0.866, 0.2282, 0.8037], ["O", 0.1703, 0.4663, 0.9352], ["O", 0.8242, 0.0656, 0.2811], ["O", 0.7918, 0.762, 0.8331], ["O", 0.3128, 0.3147, 0.0545], ["O", 0.6175, 0.1843, 0.1873], ["Ga", 0.0079, 0.0347, 0.6169], ["O", 0.2817, 0.2676, 0.8307], ["O", 0.1874, 0.5951, 0.5242], ["Ga", 0.4727, 0.9523, 0.0624], ["Ga", 0.01, 0.4973, 0.9132], ["O", 0.4278, 0.7947, 0.0166], ["O", 0.3731, 0.5506, 0.1111], ["O", 0.9983, 0.6768, 0.9006], ["O", 0.132, 0.6963, 0.7189], ["Ga", 0.0423, 0.7974, 0.804], ["Ga", 0.6753, 0.3166, 0.264], ["O", 0.5535, 0.3904, 0.0588], ["Ga", 0.8128, 0.3822, 0.7734], ["Ga", 0.0193, 0.6578, 0.1758], ["O", 0.9522, 0.2015, 0.39], ["O", 0.575, 0.4673, 0.4924], ["O", 0.5313, 0.9328, 0.2149], ["O", 0.3257, 0.8195, 0.7481], ["Ga", 0.0627, 0.8086, 0.4516], ["O", 0.3027, 0.1211, 0.5428], ["Ga", 0.612, 0.2365, 0.0335], ["O", 0.7456, 0.1725, 0.9897], ["Ga", 0.9034, 0.2041, 0.9644], ["Ga", 0.5606, 0.3254, 0.8091], ["O", 0.3866, 0.0865, 0.1006], ["In", 0.6084, 0.5922, 0.3499], ["In", 0.4896, 0.0901, 0.5407], ["O", 0.7203, 0.6081, 0.9671], ["O", 0.6509, 0.5526, 0.689], ["Ga", 0.1464, 0.3081, 0.0307], ["O", 0.2151, 0.8242, 0.5135], ["Ga", 0.2179, 0.8064, 0.2192], ["Ga", 0.2612, 0.7132, 0.6205], ["O", 0.4299, 0.9169, 0.4887], ["Ga", 0.7556, 0.0077, 0.9672], ["O", 0.1101, 0.3907, 0.1679], ["Ga", 0.2468, 0.5838, 0.0174], ["O", 0.8379, 0.0768, 0.5818], ["O", 0.0862, 0.7644, 0.2984], ["O", 0.0415, 0.2032, 0.6184], ["O", 0.1663, 0.1391, 0.0136], ["Ga", 0.334, 0.1738, 0.9629], ["O", 0.9693, 0.6935, 0.5151], ["O", 0.0075, 0.3285, 0.9474], ["Ga", 0.6744, 0.6471, 0.8131], ["O", 0.6902, 0.3899, 0.8737], ["O", 0.7434, 0.9398, 0.1146], ["O", 0.1281, 0.8957, 0.8988], ["O", 0.2872, 0.9585, 0.3205], ["Ga", 0.2565, 0.0587, 0.1902], ["O", 0.9282, 0.4935, 0.7736], ["O", 0.1866, 0.4193, 0.6841], ["O", 0.9436, 0.5359, 0.0551], ["Ga", 0.0125, 0.3001, 0.4961], ["O", 0.7061, 0.8291, 0.5952], ["O", 0.9543, 0.8945, 0.7016], ["Ga", 0.5274, 0.0605, 0.8217], ["O", 0.7425, 0.2861, 0.4031], ["O", 0.3642, 0.0358, 0.8698], ["O", 0.1561, 0.0277, 0.701], ["O", 0.3701, 0.7502, 0.2571], ["Ga", 0.2908, 0.4356, 0.813], ["O", 0.5192, 0.2069, 0.4187], ["Ga", 0.1913, 0.3185, 0.2865], ["Ga", 0.7615, 0.1529, 0.7071], ["O", 0.0623, 0.9759, 0.4747], ["O", 0.514, 0.9837, 0.6841], ["O", 0.7647, 0.4194, 0.1729], ["O", 0.7635, 0.3238, 0.633]]}, "run_times": ["r²SCAN and HSE06 on the channel's crystal in our DFT code (8 atoms): 8 s on 16 vCPUs (Intel Xeon).", "melt, quench and vibrations of the glass with PET-MAD, 6 runs (125 atoms): 2,489 to 2,679 s each on 4 vCPUs (AMD EPYC).", "r²SCAN relaxation of the glass in our DFT code, 6 runs (125 atoms): 216 to 1,384 s each on 16 vCPUs (AMD EPYC, Intel Xeon).", "levels of the glass in our DFT code, once with HSE06 and twice with dielectric-dependent PBE0, 6 runs (125 atoms): 397 to 1,315 s each on 16 vCPUs (AMD EPYC, Intel Xeon).", "melt and quench of the insulator on the channel with PET-MAD, 10 runs (295 atoms): 1,410 to 2,205 s each on 16 vCPUs (AMD EPYC).", "r²SCAN relaxation of the stack in our DFT code, 10 runs (391 atoms): 212 to 518 s each on 16 vCPUs (Intel Xeon)."]}